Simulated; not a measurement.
{"formula": "BaTiO3", "space_group": "C222_1", "property": "point defect", "of": {"defect": "O vacancy", "site": ["O", "4b", 0, 0.5208, 0.25]}, "method": {"name": "r²SCAN supercell at one k-point, searched from several starting structures in PBEsol, corrected for its size, and set against HSE06's band edges", "program": "VASP 6.6.1, with our DFT code for the band edges and the permittivity, and pydefect 0.10.1 for the correction", "known_error": "Seven anion vacancies' levels were 0.6 eV from measured ones on average; formation energies were 0.5 eV off for Schottky and Frenkel pairs, nearly all in halides, and a like calculation of neutral oxygen vacancies was 0.8 eV off."}, "notes": ["In such a compound of Ti, HSE06's gap may be too wide as well as too narrow, and the levels' depths err with it. The edges' error also passes into the formation energies of charged states, and of those with a shallow or localised carrier.", "The remaining notes are on the crystal's structure and ground state.", "The crystal lies 6 meV per atom above another structure of this formula, a measured one (COD 9016624) in space group R3m.", "A real form can lie above another if it is made at high pressure or temperature. DFT can also misrank two forms, as r²SCAN puts rutile above anatase, and hcp Co above bcc.", "The gap in r²SCAN is typically 20 to 30% too narrow, by our tests."], "caution": "Some of these results are doubtful; see the notes after them.", "values": {"host_band_gap_eV": 3.6, "stable_charges": [2, 1, 0], "further_charges_may_be_stable": true, "transition_levels": [{"charges": "+2/+1", "above_valence_band_eV": 3.59, "below_conduction_band_eV": 0.01, "kind": "shallow donor"}, {"charges": "+1/0", "above_valence_band_eV": 3.6, "below_conduction_band_eV": 0.0, "kind": "shallow donor"}], "formation_energy_with_fermi_level_at_valence_band_top_eV": {"+2": -6.94, "+1": -3.35, "0": 0.26}, "formation_energy_with_fermi_level_in_mid_gap_eV": -3.34, "growth_for_these_energies": {"favours_the_defect": "most", "chemical_potentials_from_elements_at_0_K_eV": {"O": -5.36}, "in_equilibrium_with": ["solid Ba₄Ti₃O₁₀ from the Materials Project", "solid Ti₂O from the Materials Project"]}, "opposite_growth": {"chemical_potentials_from_elements_at_0_K_eV": {"O": -1.1}, "in_equilibrium_with": ["O₂ gas at 1000 K and 1 bar"], "adds_to_formation_energy_eV": 4.26}}, "structure": {"cell": {"a": 5.764, "b": 9.914, "c": 13.987}, "sites": [["Ba", "4b", 0, 0.0009, 0.25], ["Ba", "8c", 0.0146, 0.3343, 0.0966], ["Ti", "4a", 0.0271, 0, 0], ["Ti", "8c", 0.0237, 0.3314, 0.8461], ["O", "4b", 0, 0.5208, 0.25], ["O", "8c", 0.0004, 0.1644, 0.9196], ["O", "8c", 0.2244, 0.2557, 0.7532], ["O", "8c", 0.2473, 0.0822, 0.0806], ["O", "8c", 0.2489, 0.0844, 0.4191]], "relaxed_in": "r²SCAN", "starting_structure": "a calculated one from the Materials Project"}, "ground_state": {"method": "r²SCAN", "program": "our DFT code", "energy_above_hull_meV_per_atom": 6, "magnetic_order": "none"}, "notes_on_the_results": {"notes": ["Charges from +2 to 0 were calculated, in a supercell of 90 atoms whose images lie 9.9 Å apart. There, at one mean-value k-point, away from Γ, VASP relaxed seven defect structures with PBEsol, and then, with r²SCAN, the best at each charge that the defect held. A relaxation stops, often at its first step in the second functional, once it is predicted to gain under 4 meV more in the first or 8 meV in the second, and that gain is counted. One that runs out of steps may have up to 50 meV left. The size correction (after Kumagai and Oba) uses a static permittivity taken as 29 to over 200 by axis. In our DFT code's perturbation theory with r²SCAN a polar vibration is too near zero in frequency to fix the permittivity, and that vibration is taken as real and very soft. Of three sites it is on the one that is lowest at a charge of +2, by 0.79 and 0.82 eV in PBEsol. Its other charges were started only there, and on another site its levels may differ. Of the five sites that O has, only three were calculated.", "Aligned by the mean electrostatic potential, HSE06's valence-band top lies 0.72 eV below r²SCAN's, and its conduction-band bottom 0.42 eV above r²SCAN's, whose gap is 2.47 eV with the supercell's settings. Unless it is said below, a deep level stays put while those edges move, so its depth changes by that edge's shift.", "The level (+2/+1) is shallow: no deeper state of its electron was found by a search that began in PBEsol, and a hydrogen-like model with a calculated band mass of 0.81 free-electron masses binds it by under 0.01 eV. The level (+1/0) is shallow: no deeper state of its electron was found by a search that began in PBEsol, and a hydrogen-like model with a calculated band mass of 0.81 free-electron masses binds it by under 0.01 eV.", "At a charge of +2, its 2 nearest Ti (at first 1.99 Å away) move about 0.15 Å outwards.", "No run was made at a negative charge, since the search stops where PBEsol shows no level of the defect's own for more electrons, so such a state isn't ruled out.", "O₂ is taken as no richer than at 1000 K and 1 bar, and all else is at 0 K. With the Fermi level less than 3.47 eV above the valence-band top its energy is below zero, so it would form until it had pushed the Fermi level back."]}, "run_times": {"this_property": ["Our DFT code, r²SCAN single point (30 atoms, 24 k-points): 22 s on 4 vCPUs (AMD EPYC).", "Our DFT code, HSE06 single point (30 atoms, 32 k-points): 3.1 min on 16 vCPUs (AMD EPYC).", "Our DFT code, r²SCAN single point with band energies (30 atoms, 75 k-points, bands at 4 k-points): 14 s on 16 vCPUs (AMD EPYC).", "Our DFT code, r²SCAN DFPT Γ-point phonons, permittivity and Born charges with their ground state (30 atoms, 48 k-points, further k-points of its own for the field's response): 2.5 min on 16 vCPUs (AMD EPYC).", "Our DFT code, r²SCAN DFPT Γ-point phonons with their ground state (30 atoms, 192 k-points): 8.7 min on 16 vCPUs (AMD EPYC).", "pydefect, finite-size charge corrections, 7 runs: 2 to 4 s each on 4 vCPUs (AMD EPYC), summing to 21 s.", "Its runs, timed or not, include those on the perfect crystal, and any on an element, but not those behind its hull of competing phases."]}}